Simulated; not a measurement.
{"formula": "Na3PmEr2S6", "space_group": "C2/m", "property": "relaxed structure and formation energy", "method": {"name": "r²SCAN", "program": "our DFT code", "known_error": "On compounds of trivalent lanthanides with 4f in the core in our tests, it missed measured volumes by 1.5% and five formation enthalpies by 0.1 eV per atom on average. Its competing phases and elements may have used any of our builds. Put on one zero, their energies agreed within 0.13 meV per atom in nine of ten, but about one magnetic run in fifty ended in another state."}, "notes": ["A learned potential took the relaxation's first steps, and DFT finished it. No distortion of lower symmetry was looked for, except any that an order of spins or orbitals brings, so the crystal may be unstable against one.", "The hull is built from a list of measured and predicted phases of these elements, in the same method. Most of those were relaxed by a learned potential and then loosely by DFT, which in a few left the potential's cell as it was.", "The density takes Pm's mass number as 145.", "A label such as Na1 counts that element's sites, in the structure's order.", "The formation energy is relative to bcc Na, double hcp Pm, hcp Er (taken without spin, though weak 5d moments would lower that metal by about 20 meV per atom in r²SCAN with 4f frozen) and orthorhombic S₈.", "Our list of phases has no other structure of this formula, so none was compared.", "Pm and Er are calculated as trivalent, with their 4f electrons held in the core, so those moments and levels are left out. Their PAW files are pslibrary's, regenerated with an added f projector that was set by agreement with VASP.", "Holding 4f in the core leaves false steps in formation energy from one lanthanide to the next. The energy above the hull mostly cancels these steps. A frozen 4f shell overstates the lanthanides' contraction. In our r²SCAN tests against measured cells, insulators' volumes were typically 2% too large with Pr or Nd and 1 to 2% too small with Dy to Tm, against 0.5% too large with Y, La or Lu.", "Promethium has no stable isotope, so this crystal is radioactive.", "The gap in r²SCAN is usually too narrow, but the 4f levels that are left out, above all Pr's and Tb's, can really lie inside a wide gap, and make the real one narrower still."], "values": {"formation_energy_eV_per_atom": -2.13, "energy_above_hull_meV_per_atom": 4, "band_gap_eV": 2.65, "gap_is_direct": false, "least_direct_gap_eV": 2.99, "density_g_per_cm3": 4.5, "volume_Å3_per_atom": 22.77, "magnetic_order_without_4f_moments": "none", "dimensions_of_bonding": 3, "is_polar": false, "nearest_neighbours_Å": {"Er–S": 2.73, "Pm–S": 2.81, "Na–S": 2.87}, "neighbours": {"Na1": "6 S (2 at 2.87 and 4 at 2.95 Å) [NaS₆ octahedron, angles 85 to 95°]", "Na2": "6 S (2 at 2.87, 2 at 2.94 and 2 at 2.95 Å) [NaS₆ octahedron, angles 85 to 95°]", "Pm": "6 S at 2.81 Å [PmS₆ octahedron, angles 86 to 94°]", "Er": "6 S at 2.73 Å [ErS₆ octahedron, angles 86 to 92°]", "S1": "2 Er at 2.73 Å, 1 Pm at 2.81 Å and 3 Na (1 at 2.87 and 2 at 2.94 Å)", "S2": "2 Er at 2.73 Å, 1 Pm at 2.81 Å and 3 Na (1 at 2.87 and 2 at 2.95 Å)"}, "shortest_distances_of_other_pairs_Å": {"Na–Na": 3.97, "Pm–Er": 3.98, "Er–Er": 3.98}, "lowest_mixture_of_other_formulas": [{"formula": "NaErS2", "space_group": "R-3m", "share_of_atoms": 0.667, "formation_energy_eV_per_atom": -2.153, "structure_is_from": "the Materials Project"}, {"formula": "NaPmS2", "space_group": "R-3m", "share_of_atoms": 0.333, "formation_energy_eV_per_atom": -2.096, "structure_is_by_analogy": true}], "energy_above_that_mixture_meV_per_atom": 4}, "structure": {"cell": {"a": 6.904, "b": 11.958, "c": 7.01, "beta": 109.2}, "sites": [["Na", "2a", 0, 0, 0], ["Na", "4g", 0, 0.3339, 0], ["Pm", "2d", 0, 0.5, 0.5], ["Er", "4h", 0, 0.1668, 0.5], ["S", "4i", 0.2337, 0, 0.7293], ["S", "8j", 0.2477, 0.3287, 0.7284]], "relaxed_in": "r²SCAN", "before_relaxation": {"source": "a calculated one from the Alexandria database", "space_group": "C2/m", "cell": {"a": 6.927, "b": 11.999, "c": 7.075, "beta": 109.07}, "sites": [["Na", "2a", 0, 0, 0], ["Na", "4g", 0, 0.3337, 0], ["Pm", "2d", 0, 0.5, 0.5], ["Er", "4h", 0, 0.1668, 0.5], ["S", "4i", 0.2338, 0, 0.7276], ["S", "8j", 0.2467, 0.329, 0.7267]]}}, "notes_on_the_results": {"notes": ["Through its 6 S, each Na shares edges with 6 Na, 2 Pm and 4 Er, and corners with 2 Pm and 4 Er. Through its 6 S, Pm shares edges with 6 Na and 6 Er, and corners with 6 Na. Through its 6 S, Er shares edges with 6 Na, 3 Pm and 3 Er, and corners with 6 Na.", "No moments survive from a start with parallel spins.", "The band gap is indirect, from Γ to the zone-boundary point k = (0, 1, 0). The least direct gap lies at a point near k = (0, 0.85, 0). Here k is in the reciprocal axes of the conventional cell."]}, "run_times": {"relaxation_and_ground_state": ["The learned potential PET-OMat, first guess at the structure, which DFT may not use (12 atoms): 9 s on 4 vCPUs (AMD EPYC).", "Our DFT code, r²SCAN single point, 2 runs (12 atoms): 20 s (36 k-points, spin-polarised) and 30 s (160 k-points) on 4 vCPUs (Intel Xeon).", "Our DFT code, r²SCAN relaxation (12 atoms, 36 k-points, 5 steps): 21 s on 4 vCPUs (Intel Xeon).", "Our DFT code, r²SCAN single point with band energies (12 atoms, 32 k-points, bands at 64 k-points): 10 s on 16 vCPUs (Intel Xeon).", "Our DFT code, r²SCAN single point with band energies, 2 runs (12 atoms, 32 k-points): 17 s (bands at 8 k-points) and 20 s (bands at 18 k-points) on 4 vCPUs (Intel Xeon).", "Together these used 10 vCPU-minutes."]}}